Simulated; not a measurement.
{"formula": "LiF", "space_group": "Fm-3m", "property": "a first look at the phonon spectrum and its stability", "method": {"name": "harmonic phonons in a learned potential, starting from the crystal as relaxed in r²SCAN", "program": "the learned potential PET-OMAD", "settings": {"potential": "PET-OMAD"}, "run_in": "PET-OMAD", "by_quantity": ["standard entropy: PET-OMAD, harmonic, on a structure that the potential relaxed and DFT didn't, at 298 K", "heat capacity: PET-OMAD, harmonic, at constant volume, on a structure that the potential relaxed and DFT didn't, at 298 K", "highest phonon at Γ without LO–TO splitting: PET-OMAD, harmonic, on a structure that the potential relaxed and DFT didn't"], "in_general": "The potential, and not DFT, relaxes the crystal. Force constants come from moving each atom in a supercell. A potential has no electric fields or spins, so the LO–TO splitting is missing. In PET-MAD, 14 of 217 non-magnetic crystals known at room temperature have imaginary modes, and nine in ten of the stable ones' entropies lie within 8% of measured ones (CRC Handbook; Robie and Hemingway, 1995). The potential gives the forces, and no DFT is run. Our own scripts relax the crystal, and find the force constants and frequencies at the calculated wavevectors. phonopy interpolates, and the scripts sum over its modes."}, "notes": ["Dispersion: every mode's frequency in cm⁻¹ along three lines from Γ, in the reciprocal axes of the conventional cell, up to the wave that doubles the primitive cell. A point with * is interpolated."], "structure": {"cell": {"a": 3.99}, "sites": [["Li", "4a", 0, 0, 0], ["F", "4b", 0.5, 0.5, 0.5]], "relaxed_in": "r²SCAN", "starting_structure": "a measured one from the Crystallography Open Database"}, "values": {"has_no_imaginary_phonon_by_a_learned_potential": true, "lowest_optical_phonon_at_Γ_(negative_if_imaginary)_by_a_learned_potential_in_cm⁻¹": 286, "highest_phonon_at_Γ_without_the_LO_shift_by_a_learned_potential_in_cm⁻¹": 286, "lowest_phonon_among_the_waves_that_double_the_cell_(negative_if_imaginary)_by_a_learned_potential_in_cm⁻¹": 214, "most_imaginary_phonon_(negative_or_0_if_there_is_none)_by_a_learned_potential_in_cm⁻¹": 0, "top_of_the_phonon_spectrum_by_a_learned_potential_in_cm⁻¹": 632, "mean_phonon_frequency_by_a_learned_potential_in_cm⁻¹": 330, "ratio_of_the_lowest_phonon_gap's_upper_edge_to_its_lower_(1_if_there_is_no_gap)_by_a_learned_potential": 1, "zero-point_energy_by_a_learned_potential_in_meV_per_atom": 61.3, "vibrational_entropy_at_298_K_by_a_learned_potential_in_J/(K·mol_of_atoms)": 17.4, "harmonic_heat_capacity_at_298_K_by_a_learned_potential_in_J/(K·mol_of_atoms)": 20.1}, "notes_on_the_results": {"notes": ["Harmonic phonons in the learned potential PET-OMAD, which learned PBEsol, from moving each atom in a supercell at least 13 Å across. The potential itself relaxed the crystal, to 8.01 Å³ per atom, and every value here is for that structure, which DFT didn't relax. The potential has no electric fields, so a polar insulator's LO–TO splitting is missing, and the top of its spectrum may be too low.", "Stability: no mode is imaginary at the wavevectors that were calculated, and the interpolation finds none between them, though it can miss a weak instability to a uniform strain.", "At Γ the optical modes are at 286 (×3) cm⁻¹. The whole spectrum's top is 632 cm⁻¹.", "On the zone's boundary, where a wave doubles the cell, the lowest mode at each point is 214 cm⁻¹ at L and 249 cm⁻¹ at X. The softest has 100% of its kinetic energy on F, and moves the atoms mostly across the wavevector. F moves furthest.", "The spectrum has no gap wider than 6 cm⁻¹.", "The mean frequency is 330 cm⁻¹. By element it is 381 for Li and 278 for F. At 298 K the root-mean-square displacement along one axis is 0.108 Å for Li and 0.087 Å for F.", "The zero-point energy is 61.3 meV per atom, and the vibrational free energy, with it, is 40 meV per atom at 298 K, −41 at 600 K and −205 at 1000 K. At 298 K the entropy is 17.4 and the heat capacity at constant volume 20.1 J/(K·mol of atoms), which is 81% of 3R. These leave out anharmonicity, thermal expansion and any part of the electrons or spins.", "Along (ζ, 0, 0), ζ = 0: 0 (×3), 286 (×3); ζ = 1/4*: 114 (×2), 138, 311 (×2), 505; ζ = 1/2: 181 (×2), 262, 321 (×2), 558; ζ = 3/4*: 231 (×2), 339 (×2), 340, 497; ζ = 1: 249 (×2), 352 (×2), 359, 470.", "Along (ζ, ζ, 0), ζ = 0: as above; ζ = 1/4: 116, 146, 206, 283, 308, 610; ζ = 1/2: 211, 276, 287, 322, 361, 545; ζ = 3/4: 245, 321, 328, 343, 431, 434; ζ = 1: 249 (×2), 352 (×2), 359, 470.", "Along (ζ, ζ, ζ), ζ = 0: as above; ζ = 1/8*: 85 (×2), 140, 295 (×2), 500; ζ = 1/4*: 150 (×2), 248, 298 (×2), 631; ζ = 3/8*: 195 (×2), 291 (×2), 356, 604; ζ = 1/2: 214 (×2), 287 (×2), 391, 604."]}, "run_times": {"this_calculation": ["The learned potential PET-OMAD, relaxation, and finite-displacement phonons in a supercell (256 atoms, 12 displacements): 15 s on 4 vCPUs (Intel Xeon).", "phonopy, phonon spectrum and thermal properties from given force constants (2 atoms): 2 s on 4 vCPUs (Intel Xeon).", "phonopy, phonon dispersion from given force constants (2 atoms): 2 s on 4 vCPUs (Intel Xeon).", "Together these used 76 vCPU-seconds."]}}